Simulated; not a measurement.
{"formula": "Ti3AlC4", "space_group": "Pm-3m", "property": "dilute substitutional solute", "of": {"solute": "Sb"}, "method": {"name": "r²SCAN supercell, relaxed in a fixed cell and corrected for its strain", "program": "dft", "known_error": "In pure non-magnetic metals, plain r²SCAN missed 22 measured heats of solution by 0.13 eV on average and up to 0.5, 32 changes of volume by 0.6 Å³ and up to 3.8, with transition metals' the worst, and 18 bindings with a vacancy by 0.07 eV and up to 0.2, and all three heats at saturation were 0.3 to 0.7 eV too high; no compound was checked."}, "notes": ["One atom of Sb took the place of one of Al or C or Ti in a supercell of 72 atoms that repeats every 9.6 Å, and the atoms were relaxed in the fixed cell. Each of four unlike sites was calculated.", "No site between the atoms was calculated. Each relaxation kept its starting symmetry, so a lower form with less would have been missed. Zero-point motion and the entropy of vibrations are left out.", "Only the kinds of vacancy beside the solute were calculated, and the host's commonest may be another.", "An element's sites are numbered in the order in which the structure lists them."], "caution": "Some of these results are doubtful; see the notes after them.", "structure": {"cell": {"a": 4.314}, "sites": [["Ti", "3c", 0, 0.5, 0.5], ["Al", "1a", 0, 0, 0], ["C", "1b", 0.5, 0.5, 0.5], ["C", "3d", 0.5, 0, 0]], "relaxed_in": "r²SCAN", "starting_structure": "an ordered model of a disordered alloy, made by putting other elements into a structure from the Materials Project or the Crystallography Open Database and relaxing it with the learned potential PET-OMat"}, "values": {"replaces": "Al", "heat_of_solution_from_its_element_eV": 1.85, "chemical_potential_of_the_replaced_atom_for_that_heat_from_its_element_eV": -0.39, "heat_of_solution_at_saturation_eV": 2.01, "change_of_volume_Å3_per_solute_atom": 6.0, "strongest_binding_with_a_neighbouring_vacancy_that_is_not_rare_at_that_chemical_potential_eV": -0.16, "that_vacancy_is_of": "C"}, "ground_state": {"method": "r²SCAN", "program": "dft", "energy_above_hull_meV_per_atom": 233, "magnetic_order": "none"}, "notes_on_the_results": {"notes": ["Its heat of solution on Al is 1.85 eV, counted from rhombohedral Sb (space group R-3m). That is for the growth of the host that favours the solute most, with a chemical potential, counted from the element at 0 K, of −0.39 eV for Al, in equilibrium with elemental C and solid TiC from the Materials Project. It would be 3.46 eV on C2, 3.78 eV on Ti and 6.01 eV on C1, in the growth that favours each. At saturation the heat on Al is 2.01 eV, with chemical potentials, counted from the elements at 0 K, of −0.15 eV for Sb and −0.39 eV for Al, in equilibrium with elemental C, solid TiC from the Materials Project and solid AlSb from the Materials Project. The higher that is, the less dissolves. The host lies 233 meV per atom above its competing phases, which set the chemical potentials. Its own atoms' are on average that much higher, and one element's may be several times that, which would shift the heats.", "Relaxing moves the nearest atoms: 6 C by 0.04 Å outwards on average. By the cell's stress and the host's bulk modulus, each atom of Sb would swell the crystal by 6.0 Å³, or 60% of a mean atom's volume. For the fixed cell's strain, 0.03 eV has been taken off its energy there. For so large a misfit, larger cells changed the heats by up to 0.2 eV in our tests. No moment was put on the solute.", "Its binding energy with a vacancy of C2 at 2.16 Å is −0.16 eV, so they repel. There the Sb, which is on Al, moves 0.03 Å away from the empty site. With other neighbours it is −0.14 eV for Al at 4.31 Å. Each is counted from the solute and the vacancy in cells of their own, with every cell corrected for its strain. A lone vacancy takes −1.74 eV on C2 and 5.60 eV on Al, in the growth for which the heat of solution is given. A kind that takes over 0.3 eV more than the cheapest is rare, and its binding doesn't count."]}, "run_times": {"this_property": ["Choice of a supercell: 2 s on 16 vCPUs (AMD EPYC).", "r²SCAN single point, 16 runs: from 17 s (8 atoms, 1,944 k-points) to 6.8 min (71 atoms, 3×3×3 k-mesh, spin-polarised) on 16 vCPUs, summing to 33 min.", "r²SCAN single point, 2 runs (72 atoms, 6×6×6 k-mesh): 4 to 7 s each on one H100 GPU.", "r²SCAN single point (72 atoms, 3×3×3 k-mesh, spin-polarised): 2.8 min on 4 vCPUs (Intel Xeon Platinum 8259CL).", "r²SCAN relaxation in a fixed cell, 13 runs (3×3×3 k-mesh): from 14 s (72 atoms, 5 steps) to 2.2 min (71 atoms, 5 steps) on 16 vCPUs (AMD EPYC), summing to 11 min.", "r²SCAN relaxation in a fixed cell, 2 runs (72 atoms, 3×3×3 k-mesh): 36 s (5 steps) and 47 s (4 steps) on 4 vCPUs (AMD EPYC).", "r²SCAN relaxation in a fixed cell (72 atoms, 3×3×3 k-mesh, 5 steps): 4 s on one H100 GPU.", "Together these used 12 vCPU-hours and 15 s of an H100.", "Its runs, timed or not, include those on the perfect crystal, but not any shared ones behind its elements' energies and its competing phases."]}}